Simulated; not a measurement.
{"formula": "C28H34N4", "space_group": "P-1", "property": "band gap", "method": {"name": "HSE06, without phonons or spin–orbit coupling, but for the values that name the coupling", "program": "dft", "known_error": ""}, "notes": ["Coordinates of k are in the reciprocal axes of the conventional cell."], "values": {"band_gap_eV": 3.51, "gap_type": "direct", "valence_top_at": "zone-boundary point k = (0.5, 0.5, 0)", "conduction_bottom_at": "zone-boundary point k = (0.5, 0.5, 0)", "least_direct_gap_eV": 3.51, "band_gap_with_spin_orbit_eV": 3.51}, "structure": {"cell": {"a": 7.024, "b": 8.627, "c": 9.593, "alpha": 81.8, "beta": 84.3, "gamma": 76.01}, "sites": [["C", "2i", -0.016, 0.212, 0.023], ["C", "2i", 0.1523, 0.2938, 0.0266], ["C", "2i", 0.173, 0.3281, 0.176], ["C", "2i", 0.1781, 0.7052, 0.4014], ["C", "2i", 0.1831, 0.8648, 0.3881], ["C", "2i", 0.2445, 0.4355, 0.5424], ["C", "2i", 0.2474, 0.6003, 0.5218], ["C", "2i", 0.2615, 0.9247, 0.4932], ["C", "2i", 0.3097, 0.3431, 0.6639], ["C", "2i", 0.3236, 0.6613, 0.6295], ["C", "2i", 0.3303, 0.8253, 0.6115], ["C", "2i", 0.3827, 0.4142, 0.7654], ["C", "2i", 0.4411, 0.0639, 0.0448], ["C", "2i", 0.4613, 0.3113, 0.8971], ["H", "2i", 0.0321, 0.8063, 0.0852], ["H", "2i", 0.0098, 0.0943, 0.0869], ["H", "2i", 0.0398, 0.4111, 0.2129], ["H", "2i", 0.1539, 0.7153, 0.935], ["H", "2i", 0.1166, 0.4096, 0.9599], ["H", "2i", 0.1201, 0.6572, 0.3203], ["H", "2i", 0.1246, 0.9458, 0.2973], ["H", "2i", 0.1902, 0.3848, 0.4612], ["H", "2i", 0.1912, 0.2176, 0.2504], ["H", "2i", 0.2662, 0.0508, 0.4809], ["H", "2i", 0.2991, 0.3802, 0.1807], ["H", "2i", 0.3079, 0.2167, 0.6855], ["H", "2i", 0.3344, 0.0128, 0.1158], ["H", "2i", 0.3906, 0.8698, 0.6935], ["H", "2i", 0.394, 0.7623, 0.1323], ["H", "2i", 0.4578, 0.9057, 0.8882], ["H", "2i", 0.4857, 0.3893, 0.9716], ["N", "2i", 0.3352, 0.2044, 0.958], ["N", "2i", 0.3901, 0.567, 0.7492]], "relaxed_in": "r²SCAN+rVV10", "starting_structure": "a measured one from the Crystallography Open Database"}, "ground_state": {"method": "r²SCAN+rVV10", "program": "dft", "energy_above_hull_meV_per_atom": 139, "band_gap_eV": 2.5, "magnetic_order": "none"}, "notes_on_the_results": {"notes": ["Spin–orbit coupling doesn't change the gap in r²SCAN on this structure, and so is taken not to change HSE06's.", "The remaining notes are on the crystal's structure and ground state.", "Its volume ends 5% smaller than in the measured structure from which it began. The calculation leaves out thermal and zero-point expansion."]}, "run_times": {"this_property": ["HSE06 single point with band energies (66 atoms, 18 k-points, bands at 6 k-points): 27 s on 32 vCPUs (AMD EPYC).", "r²SCAN single point, 2 runs (66 atoms): 8 s (18 k-points) and 19 s (80 k-points) on 16 vCPUs (AMD EPYC).", "r²SCAN single point with band energies, 3 runs (66 atoms, 18 k-points): from 16 s (bands at 30 k-points) to 27 s (bands at 94 k-points) on 16 vCPUs (AMD EPYC), summing to 62 s.", "r²SCAN+SOC single point with band energies (66 atoms, 18 k-points, with a search for the band edges over many further k-points): 23 s on 16 vCPUs (AMD EPYC).", "Together these used 44 vCPU-minutes.", "Of these, the runs added for a study of the band edges with spin–orbit coupling (methods run: r²SCAN, r²SCAN+SOC) used 30 vCPU-minutes.", "A calculation may also rest on runs that weren't added for it."]}}